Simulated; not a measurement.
{"step": "SiH2Cl2* → SiH2Cl* + Cl*", "covered_by": "Nb*, 26 in the cell, or 16.9 a nm²", "face": "NbSi₂(10-12)", "about": "Part of a network of reactions for the thermal atomic layer deposition of NbSi2 on itself. The slab was cut from the crystal at rev-vdW-DF2's lattice (a = 4.810, c = 6.607 Å), and is 7.6 Å thick, with its lowest 52% of atoms held and Si outermost. In rev-vdW-DF2 it had the lowest surface energy, by only 1 to 3%, of 24 endings of 6 low-index faces that aren't polar, each in its smallest cell, at chemical potentials midway between those of the film's equilibria with its two neighbouring solids. In rev-vdW-DF2's tests of this slab with Cl, CO and an adatom, a finer k-mesh than the energies' moved an energy of adsorption by up to 0.006 eV (0.5%), a wider cell (where the site was the same) by 0.01 eV (1.0%), and more held layers by 0.03 eV (2.5%), where the percentages are of those energies' mean size.", "method": "Plane-wave PAW DFT in our DFT code. rev-vdW-DF2 made the structures and vibrations, from starts that learned potentials proposed, and r²SCAN+rVV10, optB88-vdW and RPBE are single points on those structures. optB88-vdW is close kin to rev-vdW-DF2, so their agreement shows little. RPBE has no dispersion, so it binds large fragments too weakly, to the slab and to each other. A star marks what is adsorbed. Energies are electronic, with no zero-point energy unless they say so. PET-MAD ran with D3 dispersion. The slab is Nb27Si60, with its lowest 45 atoms held, in a cell of 1.53 nm² by 30 Å, with a dipole correction. Its k-mesh is 2×2 shifted for structures and 3×3 shifted for energies, which are extrapolated from a Gaussian smearing of 0.2 eV. Each energy had a search for lower electronic states. rev-vdW-DF2's also tested for a magnet, and the other methods have spin only where it found one. In a bond or a structure the slab's atoms are marked (s) and the layer's (l), and z is from the slab's highest atom under the layer alone. Atoms count as bonded within 1.22 times the sum of their covalent radii plus 0.1 Å, and hollows of different stacking aren't told apart. Wavenumbers are with the slab held still, so by the reduced mass the stretch of a bond to one of its atoms is too low, by up to about half where that atom is much the lighter. The layer is held still too, so the stretch of a heavy atom's bond to one of its light atoms can be several times too low. The layer serves as the surface. Its atoms stay near their places in the lowest arrangement found in which all touch the slab, and none of the slab's moves by over about 1.8 Å. Each energy is taken against that layer alone. Whatever the equation names is added to the whole layer. Whether such a layer would form, or last at a process's temperature, isn't tested here. Each reactant and product is at its lowest found, in a cell of its own with the whole layer. But SiH2Cl2* was sought by landing the free molecule, so a lower form may lie behind a barrier. A path may pass through such a form, and the values still count from the given one.", "the_layer_alone_in_rev-vdW-DF2": {"copies_by_their_bonds": {"Nb to 1 Si": 9, "Nb to 1 Nb and 2 Si": 4, "Nb to 2 Nb and 5 Si": 3, "Nb to 1 Nb and 3 Si": 3, "Nb to 3 Nb and 4 Si": 3, "Nb to 2 Nb and 3 Si": 2, "Nb to 1 Nb and 1 Si": 1, "Nb to 2 Nb and 4 Si": 1}, "contacts_of_bonding_length_between_copies": {"Nb–Nb": 82}, "it_rebuilds_the_face": "It moves atoms of the slab by up to about 1.8 Å."}, "search": "The learned potential PET-MAD began 18 scans and 40 guesses with the bonds half made, and refined the lowest. Another search began from a low pose of SiH2Cl2* that DFT had relaxed, and DFT also tried pulling that apart. DFT tried only the lowest few paths, and a lower one may exist. Moves between sites are taken to be faster than the step.", "known_errors": ["Against 15 barriers of small molecules on Ru, Rh, Ir and NiAl, derived from measurements (three are those of functionals that match molecular beams, one of them RPBE), the mean absolute error was 0.41 eV (46% of the mean size) in rev-vdW-DF2, 0.50 (55%) in r²SCAN+rVV10, 0.35 (39%) in optB88-vdW and 0.16 (18%) in RPBE. On average rev-vdW-DF2 put the 7 from the gas 0.56 eV (77%) too low, the 5 splittings on the surface 0.29 eV (31%) too low and the 3 recombinations 0.28 eV (22%) too high. In rev-vdW-DF2, 29 differences between them of over 0.2 eV (0.87 on average) were 58% off, and 86% had the right sign. So rev-vdW-DF2 missed our pass mark (0.2 eV and 25%, with differences under 50% off and 85% right in sign). RPBE met it. Trends between faces are barely tested. No measured case had a halogen, a precursor or a large ligand, or was on Mo or a silicide.", "That check is of clean faces. Among spectators only two values were checked, water's binding among O on Ru and CO's barrier to burning among O on Rh (with 0.44 of a layer, against the measured 0.5), and the mean absolute error was 0.18 eV (20% of the mean size) in rev-vdW-DF2, 0.33 (37%) in r²SCAN+rVV10, 0.18 (21%) in optB88-vdW and 0.27 (30%) in RPBE. These are too few for a pass.", "A lower arrangement may exist. A fragment that is no step's reactant has seldom had such a start.", "Of 161 random states and tops on covered faces, a search twice as long from another seed found one lower by over 0.1 eV for 29 (18%), by 1.12 eV at most, and only a higher one for 25. It found one for 1 of the 2 that had none.", "In 14 random cases with no spin in the narrower cells, VASP's r²SCAN+rVV10 gave the saddles' heights over their two ends within 0.008 eV of this program's on average (1.0% of their mean size), and 0.04 eV at worst."], "outcome": "The top is a saddle that was converged on DFT's forces, with a negative curvature along its mode. DFT relaxations from its two sides gave the structures before and after it. Those could stop at 0.05 eV/Å, so either may be a shelf and no true minimum.", "top_above_the_reactants_eV": {"covered": {"rev-vdW-DF2": 0.01, "r²SCAN+rVV10": 0.03, "optB88-vdW": 0.01, "RPBE": 0.01, "range": "0.02 eV, of values near zero (0.02 eV without RPBE)"}}, "top_above_the_free_molecule_eV": {"covered": {"rev-vdW-DF2": -3.16, "r²SCAN+rVV10": -3.51, "optB88-vdW": -3.08, "RPBE": -2.35, "range": "1.16 eV, 38% of their mean size (0.43 eV without RPBE)", "signs": "agree"}, "clean": {"r²SCAN+rVV10": -0.74, "optB88-vdW": -0.53, "RPBE": 0.18}}, "top_above_the_products_eV": {"covered": {"rev-vdW-DF2": 0.92, "r²SCAN+rVV10": 1.0, "optB88-vdW": 1.02, "RPBE": 0.93, "range": "0.10 eV, 10% of their mean size (0.10 eV without RPBE)"}, "clean": {"r²SCAN+rVV10": 0.99, "optB88-vdW": 0.89, "RPBE": 0.81}}, "reaction_energy_eV": {"covered": {"rev-vdW-DF2": -0.91, "r²SCAN+rVV10": -0.97, "optB88-vdW": -1.02, "RPBE": -0.92, "range": "0.11 eV, 12% of their mean size (0.11 eV without RPBE)", "signs": "agree"}}, "rise_of_the_top_from_the_clean_face_eV": {"r²SCAN+rVV10": -2.77, "optB88-vdW": -2.55, "RPBE": -2.54, "signs": "agree"}, "rates": {"about": "By transition-state theory, at kT/h over the highest in free energy of the top and the two sides, with no tunnelling, diffusion or count of equivalent paths. Where two fragments meet, a constant is per site, and is to be multiplied by both coverages. The adsorbate's atoms vibrate harmonically on a rigid slab, with imaginary modes and those under 50 cm⁻¹ raised to that, which understates the entropy of what is loosely bound. They leave out the layer's own vibrations and the entropy of its arrangements.", "°C": [200, 300, 400], "forward": {"rev-vdW-DF2_zero_point_change_to_the_top_eV": -0.02, "rev-vdW-DF2_prefactor_over_the_top_at_300_°C_per_s": "3.1e+12", "log10_rate_constant_per_s": {"rev-vdW-DF2": [12.6, 12.6, 12.6], "r²SCAN+rVV10": [12.4, 12.4, 12.4], "optB88-vdW": [12.7, 12.6, 12.6], "RPBE": [12.6, 12.6, 12.6], "range": [0.3, 0.2, 0.2], "range_without_RPBE": [0.3, 0.2, 0.2]}}, "backward": {"rev-vdW-DF2_zero_point_change_to_the_top_eV": -0.01, "rev-vdW-DF2_prefactor_over_the_top_at_300_°C_per_s": "6.3e+11", "log10_rate_constant_per_s": {"rev-vdW-DF2": [2.1, 3.8, 5.0], "r²SCAN+rVV10": [1.3, 3.1, 4.4], "optB88-vdW": [1.0, 2.9, 4.2], "RPBE": [2.0, 3.7, 4.9], "range": [1.1, 0.9, 0.8], "range_without_RPBE": [1.1, 0.9, 0.8]}}, "from_the_gas": {"about": "Of an ideal gas that is trapped at every collision, and then either leaves or takes this step, on 15 sites a nm².", "collisions_per_site_and_s_at_10_Pa": [8000.0, 7300.0, 6700.0], "log10_chance_per_collision": {"rev-vdW-DF2": [0.0, 0.0, 0.0], "r²SCAN+rVV10": [0.0, 0.0, 0.0], "optB88-vdW": [0.0, 0.0, 0.0], "RPBE": [0.0, 0.0, 0.0], "range": [0.0, 0.0, 0.0], "range_without_RPBE": [0.0, 0.0, 0.0]}}}, "in_rev-vdW-DF2": {"apart": {"SiH2Cl2*": "Cl to 1 Nb (×2); Si to 4 Nb; H to 1 Nb (×2)", "Cl*": "Cl to 2 Nb", "SiH2Cl*": "Si to 3 Nb; H to 1 Nb; Cl to 1 Nb"}, "along_the_path": {"before": {"eV_against_the_top_on_the_structures_mesh": -0.01, "parting_Cl1–Si2_Å": 2.32, "bonded": "Cl to 1 Nb (×2); Si to 4 Nb; H to 1 Nb (×2)"}, "top": {"eV_against_the_top_on_the_structures_mesh": 0.0, "parting_Cl1–Si2_Å": 2.57, "bonded": "Cl to 1 Nb (×2); Si to 4 Nb; H to 1 Nb (×2)"}, "after": {"eV_against_the_top_on_the_structures_mesh": -2.18, "parting_Cl1–Si2_Å": 3.99, "bonded": "Cl to 2 Nb; Si to 4 Nb; H to 2 Nb (×2); Cl to 3 Nb"}}, "at_the_top": {"bonds_to_the_slab_Å": {"Cl1–Nb(l)": [2.47], "Si2–Nb(l)": [2.5, 2.53, 2.81, 2.85], "H3–Nb(l)": [2.07], "H4–Nb(l)": [2.0], "Cl5–Nb(l)": [2.58]}, "own_bonds_Å": {"Cl1–Si2": 2.57, "Si2–H3": 1.61, "Si2–H4": 1.63, "Si2–Cl5": 2.25}, "bader_charge_e": -1.32, "bader_charges_e": {"Cl1": -0.63, "Si2": 1.18, "H3": -0.59, "H4": -0.58, "Cl5": -0.7}, "work_function_eV": {"the_layer_alone": 4.07, "with_it": 4.39}, "wavenumbers_cm-1": "75i 82 87 108 155 239 258 269 344 642 672 911 1050 1442 1537", "structure_Å": "Cl1 0.00 0.00 4.74; Si2 -1.54 -1.78 3.71; H3 -0.41 -2.83 4.16; H4 -2.58 -0.53 3.58; Cl5 -3.12 -2.99 4.78; Nb(l) 0.36 -0.19 2.30; Nb(l) -0.15 -3.13 2.14; Nb(l) -2.21 -0.52 1.61; Nb(l) -2.95 -3.79 2.33"}}, "notes": ["Past the top further bonds part, to give SiH2* + 2 Cl*, so the path doesn't end at the equation's products."], "doubts": ["Some of these results are doubtful; see the notes after them."], "notes_on_the_results": {"doubts": ["SiH2Cl2* moves distant atoms of the slab or the layer by up to 0.64 Å, so its energy may include a change of the face itself.", "In rev-vdW-DF2 2 of 5 starts of SiH2Cl2* didn't stay as they were. The lowest of those became SiH2Cl* + Cl*, 1.50 eV below the given state, which may be short-lived.", "On PET-MAD 96 of 112 starts of SiH2Cl2* broke up, so it may split as it lands. Its state is only the lowest that stayed whole.", "Cl* moves distant atoms of the slab or the layer by up to 1.36 Å, so its energy may include a change of the face itself.", "In rev-vdW-DF2 3 of 5 starts of Cl* didn't stay as they were. The lowest of those moved an atom of the surface by 1.6 Å, 0.02 eV below the given state, which may be short-lived.", "SiH2Cl* moves distant atoms of the slab or the layer by up to 1.25 Å, so its energy may include a change of the face itself.", "In rev-vdW-DF2 2 of 5 starts of SiH2Cl* didn't stay as they were. The lowest of those became SiH* + Cl* + H*, 2.45 eV below the given state, which may be short-lived.", "The top moves distant atoms of the slab or the layer by up to 0.64 Å, so its energy may include a change of the face itself.", "The layer itself may not last. In rev-vdW-DF2 a structure of it in which one of the slab's atoms left its site lay 1.15 eV lower, and was set aside."]}, "run_times": ["a search for a fragment's layers with the learned potential PET-MAD (117 atoms): 2,998 s on 16 vCPUs (AMD EPYC).", "anneals by molecular dynamics, and relaxations with a learned potential, and not DFT (113 atoms): 100 s on one shared H100.", "relaxations with a learned potential, and not DFT (113 atoms): 2 s on one shared H100.", "rev-vdW-DF2 relaxation of a slab in our DFT code, 5 runs (113 atoms): 235 to 386 s each on 16 vCPUs (AMD EPYC, Intel Xeon).", "rev-vdW-DF2 single point on a slab in our DFT code, with a search for lower electronic states, 4 runs (113 to 118 atoms): 52 to 1,480 s each on 16 vCPUs (AMD EPYC, Intel Xeon).", "a search for a fragment's poses with the learned potential PET-MAD (118 atoms): 1,465 s on 16 vCPUs (AMD EPYC).", "a search for a step's saddles with the learned potential PET-MAD, 3 runs (118 atoms): 2,018 to 2,179 s each on 16 vCPUs (AMD EPYC, Intel Xeon).", "rev-vdW-DF2 search for a saddle and its ends in our DFT code, with the learned potential PET-MAD choosing the steps, 3 runs (118 atoms): 1,822 to 10,208 s each on 16 vCPUs (Intel Xeon).", "r²SCAN+rVV10 single point on a slab in our DFT code, with a search for lower electronic states, 2 runs (113 to 118 atoms): 257 to 556 s each on 16 vCPUs (AMD EPYC, Intel Xeon).", "optB88-vdW single point on a slab in our DFT code, with a search for lower electronic states, 2 runs (113 to 118 atoms): 126 to 141 s each on 16 vCPUs (Intel Xeon).", "RPBE single point on a slab in our DFT code, with a search for lower electronic states, 2 runs (113 to 118 atoms): 78 to 88 s each on 16 vCPUs (AMD EPYC, Intel Xeon).", "rev-vdW-DF2 force constants of an adsorbate by finite differences in our DFT code (118 atoms): 1,738 s on 16 vCPUs (Intel Xeon)."]}